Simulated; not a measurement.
{"formula": "TiSn2O6", "space_group": "P4_2/mnm", "property": "electric field gradients and quadrupole couplings", "method": {"name": "r²SCAN", "program": "dft", "known_error": "In our tests on 74 crystals, 83 quadrupole couplings of various elements lay typically 10% from the measured ones, and within 25% four times in five, though small ones can be far off."}, "notes": ["The gradients are for atoms at rest. Vzz is the tensor's principal value of largest size. A coupling is the size of eQVzz/h, for the isotope's tabulated quadrupole moment Q (Stone, IAEA, INDC(NDS)-0833, 2021). A site's number counts its element's sites in the structure's order.", "Spin–orbit coupling is left out, which can move the gradients at and beside Sn. In our tests it moved some heavy elements' by next to nothing, and Bi's in Bi₂Se₃ by over half.", "The remaining notes are on the crystal's structure and ground state.", "The gap in r²SCAN is typically 20 to 30% too narrow, by our tests."], "values": {"sites": {"Ti": {"Vzz_1e21_V_per_m2": 2.64, "asymmetry": 0.46, "Vzz_axis": "at right angles to c", "isotope": "49Ti", "quadrupole_coupling_size_MHz": 15.8, "highest_NQR_line_MHz": 3.31}, "Sn": {"Vzz_1e21_V_per_m2": 4.55, "asymmetry": 0.69}, "O1": {"Vzz_1e21_V_per_m2": -8.43, "asymmetry": 0.19, "isotope": "17O", "quadrupole_coupling_size_MHz": 5.22, "highest_NQR_line_MHz": 1.55}, "O2": {"Vzz_1e21_V_per_m2": -7.45, "asymmetry": 0.6, "isotope": "17O", "quadrupole_coupling_size_MHz": 4.61, "highest_NQR_line_MHz": 1.3}}}, "structure": {"cell": {"a": 4.704, "c": 9.383}, "sites": [["Ti", "2a", 0, 0, 0], ["Sn", "4e", 0, 0, 0.3338], ["O", "4f", 0.2971, 0.2971, 0], ["O", "8j", 0.3089, 0.3089, 0.3395]], "relaxed_in": "r²SCAN", "starting_structure": "a calculated one from the Open Quantum Materials Database"}, "ground_state": {"method": "r²SCAN", "program": "dft", "energy_above_hull_meV_per_atom": 33, "magnetic_order": "none"}, "run_times": {"this_property": ["r²SCAN single point with electric field gradients (18 atoms, 192 k-points): 7 s on 4 vCPUs (AMD EPYC)."]}}